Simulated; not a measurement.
{"formula": "ThC", "space_group": "Fm-3m", "property": "relaxed structure and ground state", "method": {"name": "MS2", "program": "VASP 6.6.1", "in_general": "The crystal is relaxed with density functional theory in VASP, a plane-wave PAW code, using MS2, a meta-GGA functional, with spin. DFT starts from a learned potential's guess (PET-MAD or PET-OMat) where that lies near the starting structure, and from the starting structure too where the guess goes far. A few collinear magnetic orders are tried wherever a moment survives, and the relaxation keeps the starting symmetry unless such an order lowers it. All this is at 0 K, for perfectly ordered crystals, without zero-point energy, spin–orbit coupling, a Hubbard U or long-range dispersion forces. VASP gives the energies, forces and stresses, and our own optimiser moves the atoms and the cell, with the stress corrected for the finite cutoff. In our tests, runs on one structure settled in states up to 0.17 eV per atom apart, and volumes were up to 8% too small."}, "notes": ["Thorium has no stable isotope, so this crystal is radioactive."], "values": {"volume_Å3_per_atom": 18.71, "density_g_per_cm3": 10.83, "formation_energy_eV_per_atom": -0.246, "band_gap_eV": 0.0, "magnetic_order": "none"}, "structure": {"cell": {"a": 5.309}, "sites": [["Th", "4a", 0, 0, 0], ["C", "4b", 0.5, 0.5, 0.5]], "relaxed_in": "MS2", "starting_structure": "a calculated one from the Materials Project", "before_relaxation": {"space_group": "Fm-3m", "cell": {"a": 5.363}, "sites": [["Th", "4a", 0, 0, 0], ["C", "4b", 0.5, 0.5, 0.5]]}}, "notes_on_the_results": {"notes": ["Relaxed ThC: space group Fm-3m, 2 atoms in the primitive cell, 18.71 Å³ per atom, 10.83 g/cm³", "Neighbours: Th has 6 C at 2.65 Å and 12 Th at 3.75 Å [ThC₆ octahedron]. C has 6 Th at 2.65 Å.", "Formation energy: −0.246 eV per atom, from fcc Th (space group Fm-3m) and graphite (space group P6_3/mmc).", "Magnetism: no moments. No lower state came from starting with parallel spins.", "Band gap (MS2): none, so it is a metal. The density of states at the Fermi level, averaged over about 0.1 eV, is 0.48 per eV per atom."]}, "run_times": {"this_calculation": ["VASP, MS2 single point, 3 runs (2 atoms, light settings): from 22 s (5×5×5 k-mesh, spin-polarised) to 46 s (1,024 k-points, spin-polarised) on 4 vCPUs (AMD EPYC), summing to 94 s.", "The learned potential PET-OMat, finite-difference Hessian to precondition DFT's relaxation, 2 runs (2 atoms): 7 to 11 s each on 4 vCPUs (AMD EPYC).", "VASP, MS2 relaxation, 2 runs (2 atoms, 3 steps): 70 s (11×11×11 k-mesh) and 98 s (14×14×14 k-mesh) on 4 vCPUs.", "VASP, MS2 single point with band energies (2 atoms, 11×11×11 k-mesh, bands at 108 k-points): 80 s on 4 vCPUs (AMD EPYC).", "Together these used 24 vCPU-minutes."]}}